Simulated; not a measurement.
{"formula": "PdGeIrO6", "space_group": "P-31c", "property": "orbital make-up of the electronic states", "method": {"name": "r²SCAN, with Löwdin's projections of the states", "program": "our DFT code", "known_error": "In our tests on 61 crystals, our DFT code and VASP agreed within 0.05 eV on a centre and 1 point on a share nine times in ten, but another choice of orbitals often changes a share by 10 to 60% of itself, and typically moves a centre by 0.1 eV, or by 0.3 for an early metal's d and 0.7 for a metal's p."}, "notes": ["Our DFT code projects the states on free atoms' orbitals, made orthogonal by Löwdin's method, and our own script averages over energy, so counts and shares are approximate.", "A shell's centre is the mean energy of the middle 80% of its filled states, over all its element's atoms, and its marks are the means around their 10% and 90% points. Its count includes its share of the bonds, so a formally empty shell has one too.", "What a shell has below the lowest energy that is counted, as in the 2s bands of N, O and F, is left out, so its count can be short.", "Energies are from the Fermi level, and states are counted down to −12 eV, or −17 for Ge 4s. A shell may have gaps between its marks, so its centre is a mean and needn't be a level. Weight in a distant band can pull a mark far out, and the centre too.", "Densities of states are of both spins, and are converged to about 5%, except beside narrow peaks and in dips. Those at the Fermi level are averaged over about 0.1 eV, so beside a steep edge they take in its tail.", "The rest of the states lies in shells that aren't named, such as most elements' outer s, or in no orbital, as between the atoms. Most metals' empty p shells aren't projected on, so their neighbours' counts and shares take in part of that weight.", "These states are calculated without spin–orbit coupling, which would split Ir 5d.", "The remaining notes are on the crystal's structure and ground state.", "Without a U, r²SCAN can turn an insulating oxide or halide with moments into a metal.", "The magnetic orders were compared without spin–orbit coupling, which is strong on Ir, and can change which is lowest.", "r²SCAN can give a metal moments that are too large, or that the real one lacks, and can choose the wrong order."], "caution": "The crystal's structure or ground state is in some doubt; see the notes after the results.", "values": {"filled_shells": {"Pd 4d": {"electrons_per_atom": 8.1, "centre_eV": -3.66, "lower_mark_eV": -6.8, "upper_mark_eV": -1.3}, "Ge 4s": {"electrons_per_atom": 0.6, "centre_eV": -8.57, "lower_mark_eV": -9.6, "upper_mark_eV": -3.1}, "Ge 4p": {"electrons_per_atom": 0.9, "centre_eV": -6.31, "lower_mark_eV": -7.9, "upper_mark_eV": -3.1}, "Ir 5d": {"electrons_per_atom": 6.4, "centre_eV": -4.21, "lower_mark_eV": -7.7, "upper_mark_eV": -0.5}, "O 2p": {"electrons_per_atom": 4.9, "centre_eV": -4.46, "lower_mark_eV": -7.7, "upper_mark_eV": -1.4}}, "states_at_the_fermi_level_per_eV_per_atom": 0.29, "mean_states_per_eV_per_atom_in_ranges_from_the_fermi_level": {"−1.5 to 0 eV": 0.43, "−0.3 to 0 eV": 0.31, "0 to 0.3 eV": 0.31, "0 to 1.5 eV": 0.37}, "shares_at_the_fermi_level_percent": {"O 2p": 41, "Ir 5d": 38, "Pd 4d": 14, "Ge 4s": 2, "Ge 4p": 1, "the rest": 5}, "states_at_the_fermi_level_per_eV_per_atom_of_its_element": {"Pd 4d": 0.36, "Ge 4s": 0.045, "Ge 4p": 0.019, "Ir 5d": 0.99, "O 2p": 0.18}}, "structure": {"cell": {"a": 4.998, "c": 8.612}, "sites": [["Pd", "2b", 0, 0, 0], ["Ge", "2c", "1/3", "2/3", 0.25], ["Ir", "2d", "2/3", "1/3", 0.25], ["O", "12i", 0.0095, 0.3587, 0.1296]], "relaxed_in": "r²SCAN", "starting_structure": "a calculated one from the Alexandria database"}, "ground_state": {"method": "r²SCAN", "program": "our DFT code", "energy_above_hull_meV_per_atom": 114, "magnetic_order": "ferromagnetic"}, "notes_on_the_results": {"notes": ["Within 1.5 eV of the Fermi level the density of states, per eV and atom and averaged over about 0.1 eV, is highest (0.66) at −0.50 eV. It stays above half of that from −1.13 to −0.23 eV. Within 1.5 eV of the Fermi level it is lowest (0.029) at the upper end of that range.", "The remaining notes are on the crystal's structure and ground state.", "The Pd and Ir ions lie on a symmetry axis and, by a rough count from the net moment, may have their d level partly filled, and no run started from a Jahn–Teller distortion that alternates from ion to ion. So r²SCAN could have missed a gap that needs such a distortion, or an order of the orbitals or charges.", "Spin–orbit coupling takes the ground state's density of states at the Fermi level from 0.29 to 0.36 per eV per atom."]}, "run_times": {"this_property": ["Our DFT code, r²SCAN single point with density of states (18 atoms, 256 k-points, 1,800-point k-mesh for the density of states, spin-polarised): 68 s on 16 vCPUs (Intel Xeon)."]}}